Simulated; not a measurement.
{"material": "amorphous In₂Ti₂O₇ on GaN", "family": "amorphous insulators on GaN and silicon carbide", "design": {"channel": "GaN", "host": "Ti", "guest": "In", "share": 0.5, "nitrogen": 0}, "what": "one periodic stack of amorphous In₂Ti₂O₇ and GaN(0001), with two interfaces", "formula": "Ga120In20Ti20H18N120O79", "method": "Quenched from the melt with the learned potential PET-MAD, and partly relaxed in r²SCAN with the channel's inner planes held. The barriers use this stack's line-up, HSE06 edges for the channel, and dielectric-dependent PBE0 edges for the vibrating glass. The channel is two mirrored halves, whose backs are capped with hydrogen and face each other across a gap.", "check_against_measurements": {"summary": "Barriers for holes were compared with 18 photoemission values from three groups, mostly of simple oxides on GaN. A change of insulator within one group's values was 0.63 eV off, against 1.03 eV for predicting no change, but among the metal oxides alone it was hardly better than predicting no change. Barriers for electrons failed the same check (1.6 eV off, no better than no change), and oxynitrides, the interface's own dipole and the other properties are unchecked.", "properties": {"barrier for holes": {"bar": "missed, with an error in a change of 0.63 eV, where 0.5 was allowed and predicting no change gives 1.03", "least_change_taken_as_resolved": "0.65 eV"}}, "failed": {"barrier for electrons": "an error in a change of 1.63 eV, against a bar of 0.50 and 1.60 for predicting no change"}}, "known_limit": "Against 12 measured cases on GaN and SiC, ten of this method's conduction edges were within about 0.8 eV, as often high as low. MgO's was about 3 eV too low, and that of an oxide of Al and Ti 1.5 eV too high. So a change in the barrier for electrons between insulators was no better than predicting none.", "caveats": ["By our own rule, a cell is partly crystallised if its cations' strongest Bragg peak is over half a perfect crystal's. Glassy ones have 0.15 to 0.4 of it, and some lie between.", "The hybrid's gaps of these glasses can miss those of real films by about 2 eV either way. Silica's is 9.9 eV against a measured 8.9 (Afanas'ev and Stesmans, 2000), and MgO's barriers on GaN are 2.3 eV for holes and 0.1 for electrons, against a measured 1.2 and 2.8 (Supardan and colleagues, 2019)."], "against_photoemission": "This very pair wasn't compared. In the check's TiO₂ on GaN, the insulator's conduction edge over the channel's valence edge is 0.53 eV above one group's measured value, and the barrier for holes is 0.34 eV above one group's measured value. This design may miss by another amount.", "quench_ps": 13.8, "partly_crystallised": false, "strongest_bragg_peak_of_the_cations": 0.382, "barriers_ev": {"electrons": 0.23, "holes": 1.019}, "r2scan_gap_at_one_k_point_ev": 2.326, "largest_force_left_ev_angstrom": 0.06, "structure_from_learned_potential": {"lattice_angstrom": [[9.567, 5.524, 0.0], [-9.567, 5.524, 0.0], [0.0, 0.0, 45.439]], "sites_fractional": [["Ga", 0.9985, 0.4998, 0.6152], ["Ga", 0.1661, 0.8328, 0.6168], ["Ga", 0.0021, 0.0019, 0.618], ["Ga", 0.1678, 0.332, 0.6166], ["Ga", 0.3333, 0.6694, 0.616], ["Ga", 0.3322, 0.1671, 0.6172], ["Ga", 0.501, 0.5012, 0.6169], ["Ga", 0.6672, 0.835, 0.6196], ["Ga", 0.4994, 0.0008, 0.6192], ["Ga", 0.6672, 0.3332, 0.6171], ["Ga", 0.8312, 0.6633, 0.6183], ["Ga", 0.8301, 0.1659, 0.6179], ["N", 0.166, 0.6668, 0.6022], ["N", 0.334, 0.0004, 0.6037], ["N", 0.1665, 0.1653, 0.6024], ["N", 0.3335, 0.5021, 0.603], ["N", 0.5018, 0.8362, 0.604], ["N", 0.5005, 0.3332, 0.6034], ["N", 0.6678, 0.6698, 0.604], ["N", 0.8341, 0.0005, 0.6043], ["N", 0.6639, 0.1652, 0.6034], ["N", 0.8312, 0.4982, 0.6024], ["N", 0.9981, 0.8325, 0.6044], ["N", 0.9987, 0.3312, 0.6039], ["Ga", 0.1669, 0.667, 0.5598], ["Ga", 0.334, 0.0002, 0.5607], ["Ga", 0.1666, 0.1661, 0.5601], ["Ga", 0.3333, 0.5002, 0.5602], ["Ga", 0.501, 0.8345, 0.5608], ["Ga", 0.5002, 0.3334, 0.5605], ["Ga", 0.667, 0.6677, 0.561], ["Ga", 0.8335, 0.9999, 0.5611], ["Ga", 0.666, 0.1663, 0.5606], ["Ga", 0.8327, 0.4999, 0.56], ["Ga", 0.9994, 0.8332, 0.5609], ["Ga", 0.9996, 0.3324, 0.5605], ["N", 0.0, 0.5, 0.5462], ["N", 0.1667, 0.8333, 0.5462], ["N", 0.0, 0.0, 0.5462], ["N", 0.1667, 0.3333, 0.5462], ["N", 0.3333, 0.6667, 0.5462], ["N", 0.3333, 0.1667, 0.5462], ["N", 0.5, 0.5, 0.5462], ["N", 0.6667, 0.8333, 0.5462], ["N", 0.5, 0.0, 0.5462], ["N", 0.6667, 0.3333, 0.5462], ["N", 0.8333, 0.6667, 0.5462], ["N", 0.8333, 0.1667, 0.5462], ["Ga", 0.0, 0.5, 0.5032], ["Ga", 0.1667, 0.8333, 0.5032], ["Ga", 0.0, 0.0, 0.5032], ["Ga", 0.1667, 0.3333, 0.5032], ["Ga", 0.3333, 0.6667, 0.5032], ["Ga", 0.3333, 0.1667, 0.5032], ["Ga", 0.5, 0.5, 0.5032], ["Ga", 0.6667, 0.8333, 0.5032], ["Ga", 0.5, 0.0, 0.5032], ["Ga", 0.6667, 0.3333, 0.5032], ["Ga", 0.8333, 0.6667, 0.5032], ["Ga", 0.8333, 0.1667, 0.5032], ["N", 0.1667, 0.6667, 0.4891], ["N", 0.3333, 1.0, 0.4891], ["N", 0.1667, 0.1667, 0.4891], ["N", 0.3333, 0.5, 0.4891], ["N", 0.5, 0.8333, 0.4891], ["N", 0.5, 0.3333, 0.4891], ["N", 0.6667, 0.6667, 0.4891], ["N", 0.8333, 1.0, 0.4891], ["N", 0.6667, 0.1667, 0.4891], ["N", 0.8333, 0.5, 0.4891], ["N", 0.0, 0.8333, 0.4891], ["N", 1.0, 0.3333, 0.4891], ["Ga", 0.1667, 0.6667, 0.446], ["Ga", 0.3333, 1.0, 0.446], ["Ga", 0.1667, 0.1667, 0.446], ["Ga", 0.3333, 0.5, 0.446], ["Ga", 0.5, 0.8333, 0.446], ["Ga", 0.5, 0.3333, 0.446], ["Ga", 0.6667, 0.6667, 0.446], ["Ga", 0.8333, 1.0, 0.446], ["Ga", 0.6667, 0.1667, 0.446], ["Ga", 0.8333, 0.5, 0.446], ["Ga", 0.0, 0.8333, 0.446], ["Ga", 1.0, 0.3333, 0.446], ["N", 0.0, 0.5, 0.4319], ["N", 0.1667, 0.8333, 0.4319], ["N", 0.0, 0.0, 0.4319], ["N", 0.1667, 0.3333, 0.4319], ["N", 0.3333, 0.6667, 0.4319], ["N", 0.3333, 0.1667, 0.4319], ["N", 0.5, 0.5, 0.4319], ["N", 0.6667, 0.8333, 0.4319], ["N", 0.5, 0.0, 0.4319], ["N", 0.6667, 0.3333, 0.4319], ["N", 0.8333, 0.6667, 0.4319], ["N", 0.8333, 0.1667, 0.4319], ["Ga", 0.0, 0.5, 0.3888], ["Ga", 0.1667, 0.8333, 0.3888], ["Ga", 0.0, 0.0, 0.3888], ["Ga", 0.1667, 0.3333, 0.3888], ["Ga", 0.3333, 0.6667, 0.3888], ["Ga", 0.3333, 0.1667, 0.3888], ["Ga", 0.5, 0.5, 0.3888], ["Ga", 0.6667, 0.8333, 0.3888], ["Ga", 0.5, 0.0, 0.3888], ["Ga", 0.6667, 0.3333, 0.3888], ["Ga", 0.8333, 0.6667, 0.3888], ["Ga", 0.8333, 0.1667, 0.3888], ["N", 0.1667, 0.6667, 0.3748], ["N", 0.3333, 1.0, 0.3748], ["N", 0.1667, 0.1667, 0.3748], ["N", 0.3333, 0.5, 0.3748], ["N", 0.5, 0.8333, 0.3748], ["N", 0.5, 0.3333, 0.3748], ["N", 0.6667, 0.6667, 0.3748], ["N", 0.8333, 1.0, 0.3748], ["N", 0.6667, 0.1667, 0.3748], ["N", 0.8333, 0.5, 0.3748], ["N", 0.0, 0.8333, 0.3748], ["N", 1.0, 0.3333, 0.3748], ["H", 0.3333, 1.0, 0.3523], ["H", 0.1667, 0.1667, 0.3523], ["H", 0.3333, 0.5, 0.3523], ["H", 0.5, 0.8333, 0.3523], ["H", 0.6667, 0.6667, 0.3523], ["H", 0.6667, 0.1667, 0.3523], ["H", 0.8333, 0.5, 0.3523], ["H", 0.0, 0.8333, 0.3523], ["H", 1.0, 0.3333, 0.3523], ["Ga", 0.9976, 0.4961, 0.9989], ["Ga", 0.1697, 0.8296, 0.9997], ["Ga", 0.9965, 0.9928, 0.9988], ["Ga", 0.1664, 0.3316, 0.0001], ["Ga", 0.3332, 0.6608, 0.9996], ["Ga", 0.3304, 0.1597, 0.0001], ["Ga", 0.4959, 0.4935, 0.9994], ["Ga", 0.6634, 0.8292, 0.0015], ["Ga", 0.4994, 0.9963, 0.9986], ["Ga", 0.6634, 0.3296, 0.0013], ["Ga", 0.8286, 0.6595, 0.9999], ["Ga", 0.8301, 0.1627, 0.0004], ["N", 0.1657, 0.6606, 0.0135], ["N", 0.3345, 0.9974, 0.0145], ["N", 0.1622, 0.1603, 0.0129], ["N", 0.3323, 0.4949, 0.015], ["N", 0.4971, 0.8299, 0.0139], ["N", 0.4954, 0.328, 0.0146], ["N", 0.6625, 0.6598, 0.0142], ["N", 0.8332, 0.9969, 0.0141], ["N", 0.6639, 0.1631, 0.0143], ["N", 0.8315, 0.4966, 0.0142], ["N", 0.999, 0.8272, 0.0131], ["N", 0.9982, 0.3299, 0.0139], ["Ga", 0.1667, 0.6657, 0.0565], ["Ga", 0.3342, 0.0, 0.057], ["Ga", 0.1662, 0.1658, 0.0565], ["Ga", 0.3335, 0.4994, 0.0572], ["Ga", 0.4993, 0.8332, 0.0569], ["Ga", 0.4992, 0.3329, 0.0571], ["Ga", 0.6659, 0.6651, 0.057], ["Ga", 0.8339, 0.9999, 0.057], ["Ga", 0.6659, 0.1658, 0.057], ["Ga", 0.8338, 0.4999, 0.057], ["Ga", 0.0002, 0.8326, 0.0565], ["Ga", 0.0001, 0.3332, 0.0568], ["N", 0.0, 0.5, 0.0712], ["N", 0.1667, 0.8333, 0.0712], ["N", 0.0, 0.0, 0.0712], ["N", 0.1667, 0.3333, 0.0712], ["N", 0.3333, 0.6667, 0.0712], ["N", 0.3333, 0.1667, 0.0712], ["N", 0.5, 0.5, 0.0712], ["N", 0.6667, 0.8333, 0.0712], ["N", 0.5, 0.0, 0.0712], ["N", 0.6667, 0.3333, 0.0712], ["N", 0.8333, 0.6667, 0.0712], ["N", 0.8333, 0.1667, 0.0712], ["Ga", 0.0, 0.5, 0.1143], ["Ga", 0.1667, 0.8333, 0.1143], ["Ga", 0.0, 0.0, 0.1143], ["Ga", 0.1667, 0.3333, 0.1143], ["Ga", 0.3333, 0.6667, 0.1143], ["Ga", 0.3333, 0.1667, 0.1143], ["Ga", 0.5, 0.5, 0.1143], ["Ga", 0.6667, 0.8333, 0.1143], ["Ga", 0.5, 0.0, 0.1143], ["Ga", 0.6667, 0.3333, 0.1143], ["Ga", 0.8333, 0.6667, 0.1143], ["Ga", 0.8333, 0.1667, 0.1143], ["N", 0.1667, 0.6667, 0.1284], ["N", 0.3333, 1.0, 0.1284], ["N", 0.1667, 0.1667, 0.1284], ["N", 0.3333, 0.5, 0.1284], ["N", 0.5, 0.8333, 0.1284], ["N", 0.5, 0.3333, 0.1284], ["N", 0.6667, 0.6667, 0.1284], ["N", 0.8333, 1.0, 0.1284], ["N", 0.6667, 0.1667, 0.1284], ["N", 0.8333, 0.5, 0.1284], ["N", 0.0, 0.8333, 0.1284], ["N", 1.0, 0.3333, 0.1284], ["Ga", 0.1667, 0.6667, 0.1715], ["Ga", 0.3333, 1.0, 0.1715], ["Ga", 0.1667, 0.1667, 0.1715], ["Ga", 0.3333, 0.5, 0.1715], ["Ga", 0.5, 0.8333, 0.1715], ["Ga", 0.5, 0.3333, 0.1715], ["Ga", 0.6667, 0.6667, 0.1715], ["Ga", 0.8333, 1.0, 0.1715], ["Ga", 0.6667, 0.1667, 0.1715], ["Ga", 0.8333, 0.5, 0.1715], ["Ga", 0.0, 0.8333, 0.1715], ["Ga", 1.0, 0.3333, 0.1715], ["N", 0.0, 0.5, 0.1856], ["N", 0.1667, 0.8333, 0.1856], ["N", 0.0, 0.0, 0.1856], ["N", 0.1667, 0.3333, 0.1856], ["N", 0.3333, 0.6667, 0.1856], ["N", 0.3333, 0.1667, 0.1856], ["N", 0.5, 0.5, 0.1856], ["N", 0.6667, 0.8333, 0.1856], ["N", 0.5, 0.0, 0.1856], ["N", 0.6667, 0.3333, 0.1856], ["N", 0.8333, 0.6667, 0.1856], ["N", 0.8333, 0.1667, 0.1856], ["Ga", 0.0, 0.5, 0.2286], ["Ga", 0.1667, 0.8333, 0.2286], ["Ga", 0.0, 0.0, 0.2286], ["Ga", 0.1667, 0.3333, 0.2286], ["Ga", 0.3333, 0.6667, 0.2286], ["Ga", 0.3333, 0.1667, 0.2286], ["Ga", 0.5, 0.5, 0.2286], ["Ga", 0.6667, 0.8333, 0.2286], ["Ga", 0.5, 0.0, 0.2286], ["Ga", 0.6667, 0.3333, 0.2286], ["Ga", 0.8333, 0.6667, 0.2286], ["Ga", 0.8333, 0.1667, 0.2286], ["N", 0.1667, 0.6667, 0.2427], ["N", 0.3333, 1.0, 0.2427], ["N", 0.1667, 0.1667, 0.2427], ["N", 0.3333, 0.5, 0.2427], ["N", 0.5, 0.8333, 0.2427], ["N", 0.5, 0.3333, 0.2427], ["N", 0.6667, 0.6667, 0.2427], ["N", 0.8333, 1.0, 0.2427], ["N", 0.6667, 0.1667, 0.2427], ["N", 0.8333, 0.5, 0.2427], ["N", 0.0, 0.8333, 0.2427], ["N", 1.0, 0.3333, 0.2427], ["H", 0.3333, 1.0, 0.2652], ["H", 0.1667, 0.1667, 0.2652], ["H", 0.3333, 0.5, 0.2652], ["H", 0.5, 0.8333, 0.2652], ["H", 0.6667, 0.6667, 0.2652], ["H", 0.6667, 0.1667, 0.2652], ["H", 0.8333, 0.5, 0.2652], ["H", 0.0, 0.8333, 0.2652], ["H", 1.0, 0.3333, 0.2652], ["O", 0.8217, 0.6277, 0.6578], ["O", 0.909, 0.2297, 0.7543], ["O", 0.5085, 0.0414, 0.8643], ["O", 0.4226, 0.2277, 0.8572], ["O", 0.4962, 0.1773, 0.708], ["O", 0.714, 0.3126, 0.8548], ["O", 0.0086, 0.1567, 0.9149], ["O", 0.8182, 0.1642, 0.9602], ["O", 0.9465, 0.6671, 0.9024], ["Ti", 0.0578, 0.8056, 0.8798], ["In", 0.8261, 0.4973, 0.9321], ["O", 0.3258, 0.1648, 0.6579], ["Ti", 0.1057, 0.2997, 0.8381], ["O", 0.3127, 0.3545, 0.8352], ["O", 0.3266, 0.3306, 0.705], ["In", 0.9971, 0.329, 0.9342], ["O", 0.8756, 0.9318, 0.7853], ["In", 0.7155, 0.1084, 0.8439], ["Ti", 0.1591, 0.1754, 0.6836], ["O", 0.5164, 0.9971, 0.958], ["O", 0.1814, 0.8244, 0.6572], ["O", 0.9402, 0.193, 0.8595], ["In", 0.4944, 0.5101, 0.8124], ["Ti", 0.8962, 0.8408, 0.7541], ["In", 0.1583, 0.0981, 0.9274], ["O", 0.9777, 0.4845, 0.9588], ["O", 0.0037, 0.5218, 0.6557], ["O", 0.0804, 0.5225, 0.761], ["O", 0.9287, 0.4831, 0.8125], ["Ti", 0.2705, 0.6405, 0.8837], ["O", 0.1773, 0.4904, 0.8518], ["In", 0.6057, 0.7407, 0.8693], ["O", 0.4832, 0.6669, 0.7069], ["O", 0.2957, 0.8172, 0.7086], ["Ti", 0.5575, 0.22, 0.8781], ["O", 0.8032, 0.309, 0.9152], ["O", 0.5989, 0.7318, 0.8187], ["O", 0.831, 0.3359, 0.7016], ["In", 0.4999, 0.8425, 0.6872], ["O", 0.4211, 0.7505, 0.8585], ["O", 0.5738, 0.8443, 0.7629], ["O", 0.7656, 0.8263, 0.9045], ["In", 0.3186, 0.9994, 0.6851], ["O", 0.1968, 0.0604, 0.7114], ["O", 0.9864, 0.9619, 0.9572], ["Ti", 0.8348, 0.5156, 0.6841], ["O", 0.4317, 0.5855, 0.8982], ["O", 0.4972, 0.4966, 0.6569], ["O", 0.6463, 0.3386, 0.9608], ["In", 0.1469, 0.5582, 0.8084], ["O", 0.0266, 0.1935, 0.7029], ["In", 0.9198, 0.9153, 0.8295], ["O", 0.1714, 0.343, 0.9595], ["O", 0.2178, 0.8423, 0.9613], ["Ti", 0.6804, 0.476, 0.7568], ["O", 0.6871, 0.8252, 0.9619], ["Ti", 0.4884, 0.3088, 0.9392], ["Ti", 0.6872, 0.1836, 0.6856], ["In", 0.4291, 0.4082, 0.8778], ["O", 0.3331, 0.7863, 0.9123], ["O", 0.322, 0.3003, 0.9151], ["O", 0.7333, 0.6689, 0.7542], ["O", 0.2005, 0.9483, 0.9076], ["Ti", 0.8867, 0.0332, 0.888], ["O", 0.9292, 0.7395, 0.844], ["Ti", 0.1484, 0.6563, 0.6772], ["O", 0.7995, 0.1547, 0.6583], ["O", 0.3274, 0.6763, 0.6573], ["O", 0.5948, 0.3915, 0.9051], ["O", 0.6957, 0.4832, 0.7103], ["In", 0.5185, 0.63, 0.7477], ["O", 0.0545, 0.3339, 0.8042], ["In", 0.3362, 0.5047, 0.6804], ["O", 0.3007, 0.7603, 0.8056], ["Ti", 0.3388, 0.9265, 0.9322], ["O", 0.7637, 0.1651, 0.8], ["O", 0.3275, 0.1744, 0.7856], ["O", 0.8486, 0.928, 0.7258], ["O", 0.4996, 0.0092, 0.6611], ["O", 0.7201, 0.0439, 0.9035], ["In", 0.1382, 0.7126, 0.742], ["O", 0.6717, 0.0325, 0.7093], ["In", 0.8407, 0.0061, 0.6838], ["O", 0.1793, 0.4886, 0.9118], ["In", 0.3506, 0.2045, 0.7408], ["O", 0.1883, 0.7489, 0.8649], ["O", 0.3312, 0.1501, 0.9589], ["In", 0.5099, 0.3477, 0.6823], ["O", 0.2677, 0.9808, 0.8326], ["Ti", 0.327, 0.4938, 0.9366], ["O", 0.6735, 0.3296, 0.6588], ["O", 0.7635, 0.3737, 0.761], ["In", 0.786, 0.5206, 0.8367], ["In", 0.7623, 0.025, 0.7563], ["O", 0.045, 0.8193, 0.7571], ["O", 0.0042, 0.6365, 0.7041], ["Ti", 0.6777, 0.1275, 0.9318], ["Ti", 0.814, 0.8132, 0.9419], ["O", 0.1887, 0.3259, 0.6563], ["O", 0.4949, 0.4156, 0.7525], ["O", 0.8114, 0.6537, 0.9581], ["O", 0.6678, 0.8539, 0.6601], ["Ti", 0.2842, 0.1522, 0.8236], ["O", 0.505, 0.1362, 0.9172], ["O", 0.1029, 0.1162, 0.827], ["O", 0.1783, 0.5299, 0.7017], ["O", 0.6093, 0.5523, 0.8548], ["O", 0.4718, 0.4561, 0.9585], ["Ti", 0.8757, 0.3334, 0.7849], ["Ti", 0.491, 0.788, 0.7999], ["O", 0.0151, 0.0261, 0.6588], ["O", 0.387, 0.5789, 0.7842], ["O", 0.5328, 0.9516, 0.8173], ["O", 0.7627, 0.9399, 0.8521], ["Ti", 0.3626, 0.8895, 0.8416], ["In", 0.0178, 0.3666, 0.7223], ["O", 0.0036, 0.9608, 0.8777], ["O", 0.3588, 0.6297, 0.9607], ["O", 0.6593, 0.4835, 0.799]]}, "structure_after_r2scan": {"lattice_angstrom": [[9.567, 5.524, 0.0], [-9.567, 5.524, 0.0], [0.0, 0.0, 45.439]], "sites_fractional": [["Ga", 0.0008, 0.5031, 0.6155], ["Ga", 0.1683, 0.8361, 0.6169], ["Ga", 0.0041, 0.0053, 0.618], ["Ga", 0.17, 0.3353, 0.6167], ["Ga", 0.3353, 0.6726, 0.616], ["Ga", 0.3341, 0.1703, 0.6172], ["Ga", 0.5029, 0.5044, 0.6169], ["Ga", 0.6696, 0.8385, 0.6195], ["Ga", 0.5014, 0.0042, 0.6191], ["Ga", 0.6695, 0.3363, 0.6171], ["Ga", 0.8335, 0.6667, 0.6181], ["Ga", 0.8317, 0.169, 0.618], ["N", 0.1681, 0.67, 0.6023], ["N", 0.3357, 0.0034, 0.6037], ["N", 0.1686, 0.1687, 0.6025], ["N", 0.3355, 0.5051, 0.603], ["N", 0.5038, 0.8394, 0.6041], ["N", 0.5026, 0.3363, 0.6035], ["N", 0.67, 0.6729, 0.604], ["N", 0.8363, 0.004, 0.6042], ["N", 0.666, 0.1685, 0.6034], ["N", 0.8337, 0.5013, 0.6025], ["N", 0.0005, 0.8359, 0.6044], ["N", 0.0008, 0.3345, 0.604], ["Ga", 0.1671, 0.6673, 0.5598], ["Ga", 0.3342, 0.0006, 0.5607], ["Ga", 0.1668, 0.1665, 0.5601], ["Ga", 0.3337, 0.5007, 0.5602], ["Ga", 0.5013, 0.8348, 0.5608], ["Ga", 0.5004, 0.3336, 0.5605], ["Ga", 0.6674, 0.6681, 0.5609], ["Ga", 0.8336, 0.0003, 0.561], ["Ga", 0.6662, 0.1666, 0.5606], ["Ga", 0.8329, 0.5002, 0.56], ["Ga", 0.9998, 0.8337, 0.5609], ["Ga", 0.9999, 0.3329, 0.5606], ["N", 0.0, 0.5, 0.5462], ["N", 0.1667, 0.8333, 0.5462], ["N", 0.0, 0.0, 0.5462], ["N", 0.1667, 0.3333, 0.5462], ["N", 0.3333, 0.6667, 0.5462], ["N", 0.3333, 0.1667, 0.5462], ["N", 0.5, 0.5, 0.5462], ["N", 0.6667, 0.8333, 0.5462], ["N", 0.5, 0.0, 0.5462], ["N", 0.6667, 0.3333, 0.5462], ["N", 0.8333, 0.6667, 0.5462], ["N", 0.8333, 0.1667, 0.5462], ["Ga", 0.0, 0.5, 0.5032], ["Ga", 0.1667, 0.8333, 0.5032], ["Ga", 0.0, 0.0, 0.5032], ["Ga", 0.1667, 0.3333, 0.5032], ["Ga", 0.3333, 0.6667, 0.5032], ["Ga", 0.3333, 0.1667, 0.5032], ["Ga", 0.5, 0.5, 0.5032], ["Ga", 0.6667, 0.8333, 0.5032], ["Ga", 0.5, 0.0, 0.5032], ["Ga", 0.6667, 0.3333, 0.5032], ["Ga", 0.8333, 0.6667, 0.5032], ["Ga", 0.8333, 0.1667, 0.5032], ["N", 0.1667, 0.6667, 0.4891], ["N", 0.3333, 1.0, 0.4891], ["N", 0.1667, 0.1667, 0.4891], ["N", 0.3333, 0.5, 0.4891], ["N", 0.5, 0.8333, 0.4891], ["N", 0.5, 0.3333, 0.4891], ["N", 0.6667, 0.6667, 0.4891], ["N", 0.8333, 1.0, 0.4891], ["N", 0.6667, 0.1667, 0.4891], ["N", 0.8333, 0.5, 0.4891], ["N", 0.0, 0.8333, 0.4891], ["N", 1.0, 0.3333, 0.4891], ["Ga", 0.1667, 0.6667, 0.446], ["Ga", 0.3333, 1.0, 0.446], ["Ga", 0.1667, 0.1667, 0.446], ["Ga", 0.3333, 0.5, 0.446], ["Ga", 0.5, 0.8333, 0.446], ["Ga", 0.5, 0.3333, 0.446], ["Ga", 0.6667, 0.6667, 0.446], ["Ga", 0.8333, 1.0, 0.446], ["Ga", 0.6667, 0.1667, 0.446], ["Ga", 0.8333, 0.5, 0.446], ["Ga", 0.0, 0.8333, 0.446], ["Ga", 1.0, 0.3333, 0.446], ["N", 0.0, 0.5, 0.4319], ["N", 0.1667, 0.8333, 0.4319], ["N", 0.0, 0.0, 0.4319], ["N", 0.1667, 0.3333, 0.4319], ["N", 0.3333, 0.6667, 0.4319], ["N", 0.3333, 0.1667, 0.4319], ["N", 0.5, 0.5, 0.4319], ["N", 0.6667, 0.8333, 0.4319], ["N", 0.5, 0.0, 0.4319], ["N", 0.6667, 0.3333, 0.4319], ["N", 0.8333, 0.6667, 0.4319], ["N", 0.8333, 0.1667, 0.4319], ["Ga", 0.0, 0.5, 0.3888], ["Ga", 0.1667, 0.8333, 0.3888], ["Ga", 0.0, 0.0, 0.3888], ["Ga", 0.1667, 0.3333, 0.3888], ["Ga", 0.3333, 0.6667, 0.3888], ["Ga", 0.3333, 0.1667, 0.3888], ["Ga", 0.5, 0.5, 0.3888], ["Ga", 0.6667, 0.8333, 0.3888], ["Ga", 0.5, 0.0, 0.3888], ["Ga", 0.6667, 0.3333, 0.3888], ["Ga", 0.8333, 0.6667, 0.3888], ["Ga", 0.8333, 0.1667, 0.3888], ["N", 0.1667, 0.6667, 0.3748], ["N", 0.3333, 1.0, 0.3748], ["N", 0.1667, 0.1667, 0.3748], ["N", 0.3333, 0.5, 0.3748], ["N", 0.5, 0.8333, 0.3748], ["N", 0.5, 0.3333, 0.3748], ["N", 0.6667, 0.6667, 0.3748], ["N", 0.8333, 1.0, 0.3748], ["N", 0.6667, 0.1667, 0.3748], ["N", 0.8333, 0.5, 0.3748], ["N", 0.0, 0.8333, 0.3748], ["N", 1.0, 0.3333, 0.3748], ["H", 0.3333, 1.0, 0.3523], ["H", 0.1667, 0.1667, 0.3523], ["H", 0.3333, 0.5, 0.3523], ["H", 0.5, 0.8333, 0.3523], ["H", 0.6667, 0.6667, 0.3523], ["H", 0.6667, 0.1667, 0.3523], ["H", 0.8333, 0.5, 0.3523], ["H", 0.0, 0.8333, 0.3523], ["H", 1.0, 0.3333, 0.3523], ["Ga", 0.9973, 0.4978, 0.9987], ["Ga", 0.1697, 0.8312, 0.0002], ["Ga", 0.9971, 0.9948, 0.999], ["Ga", 0.1664, 0.3332, 0.0001], ["Ga", 0.3341, 0.6624, 0.9999], ["Ga", 0.3306, 0.1609, 0.0001], ["Ga", 0.496, 0.4947, 0.9996], ["Ga", 0.6642, 0.8305, 0.0016], ["Ga", 0.4997, 0.9981, 0.999], ["Ga", 0.6636, 0.3312, 0.0014], ["Ga", 0.8292, 0.6617, 0.9998], ["Ga", 0.8303, 0.1645, 0.0006], ["N", 0.1663, 0.6621, 0.0134], ["N", 0.3349, 0.9988, 0.0146], ["N", 0.1631, 0.1623, 0.0129], ["N", 0.3327, 0.4961, 0.015], ["N", 0.4982, 0.8317, 0.0139], ["N", 0.4954, 0.329, 0.0146], ["N", 0.663, 0.6612, 0.0141], ["N", 0.8338, 0.9988, 0.0141], ["N", 0.6642, 0.1648, 0.0144], ["N", 0.8317, 0.4984, 0.014], ["N", 0.999, 0.8289, 0.0131], ["N", 0.9986, 0.3318, 0.0138], ["Ga", 0.1667, 0.6657, 0.0566], ["Ga", 0.3342, 0.0002, 0.0571], ["Ga", 0.1662, 0.1662, 0.0565], ["Ga", 0.3335, 0.4996, 0.0573], ["Ga", 0.4994, 0.8334, 0.057], ["Ga", 0.4991, 0.3329, 0.0572], ["Ga", 0.6659, 0.6653, 0.057], ["Ga", 0.834, 0.0004, 0.057], ["Ga", 0.6659, 0.1661, 0.0571], ["Ga", 0.8336, 0.5001, 0.057], ["Ga", 0.0, 0.8328, 0.0566], ["Ga", 0.0, 0.3336, 0.0567], ["N", 0.0, 0.5, 0.0712], ["N", 0.1667, 0.8333, 0.0712], ["N", 0.0, 0.0, 0.0712], ["N", 0.1667, 0.3333, 0.0712], ["N", 0.3333, 0.6667, 0.0712], ["N", 0.3333, 0.1667, 0.0712], ["N", 0.5, 0.5, 0.0712], ["N", 0.6667, 0.8333, 0.0712], ["N", 0.5, 0.0, 0.0712], ["N", 0.6667, 0.3333, 0.0712], ["N", 0.8333, 0.6667, 0.0712], ["N", 0.8333, 0.1667, 0.0712], ["Ga", 0.0, 0.5, 0.1143], ["Ga", 0.1667, 0.8333, 0.1143], ["Ga", 0.0, 0.0, 0.1143], ["Ga", 0.1667, 0.3333, 0.1143], ["Ga", 0.3333, 0.6667, 0.1143], ["Ga", 0.3333, 0.1667, 0.1143], ["Ga", 0.5, 0.5, 0.1143], ["Ga", 0.6667, 0.8333, 0.1143], ["Ga", 0.5, 0.0, 0.1143], ["Ga", 0.6667, 0.3333, 0.1143], ["Ga", 0.8333, 0.6667, 0.1143], ["Ga", 0.8333, 0.1667, 0.1143], ["N", 0.1667, 0.6667, 0.1284], ["N", 0.3333, 1.0, 0.1284], ["N", 0.1667, 0.1667, 0.1284], ["N", 0.3333, 0.5, 0.1284], ["N", 0.5, 0.8333, 0.1284], ["N", 0.5, 0.3333, 0.1284], ["N", 0.6667, 0.6667, 0.1284], ["N", 0.8333, 1.0, 0.1284], ["N", 0.6667, 0.1667, 0.1284], ["N", 0.8333, 0.5, 0.1284], ["N", 0.0, 0.8333, 0.1284], ["N", 1.0, 0.3333, 0.1284], ["Ga", 0.1667, 0.6667, 0.1715], ["Ga", 0.3333, 1.0, 0.1715], ["Ga", 0.1667, 0.1667, 0.1715], ["Ga", 0.3333, 0.5, 0.1715], ["Ga", 0.5, 0.8333, 0.1715], ["Ga", 0.5, 0.3333, 0.1715], ["Ga", 0.6667, 0.6667, 0.1715], ["Ga", 0.8333, 1.0, 0.1715], ["Ga", 0.6667, 0.1667, 0.1715], ["Ga", 0.8333, 0.5, 0.1715], ["Ga", 0.0, 0.8333, 0.1715], ["Ga", 1.0, 0.3333, 0.1715], ["N", 0.0, 0.5, 0.1856], ["N", 0.1667, 0.8333, 0.1856], ["N", 0.0, 0.0, 0.1856], ["N", 0.1667, 0.3333, 0.1856], ["N", 0.3333, 0.6667, 0.1856], ["N", 0.3333, 0.1667, 0.1856], ["N", 0.5, 0.5, 0.1856], ["N", 0.6667, 0.8333, 0.1856], ["N", 0.5, 0.0, 0.1856], ["N", 0.6667, 0.3333, 0.1856], ["N", 0.8333, 0.6667, 0.1856], ["N", 0.8333, 0.1667, 0.1856], ["Ga", 0.0, 0.5, 0.2286], ["Ga", 0.1667, 0.8333, 0.2286], ["Ga", 0.0, 0.0, 0.2286], ["Ga", 0.1667, 0.3333, 0.2286], ["Ga", 0.3333, 0.6667, 0.2286], ["Ga", 0.3333, 0.1667, 0.2286], ["Ga", 0.5, 0.5, 0.2286], ["Ga", 0.6667, 0.8333, 0.2286], ["Ga", 0.5, 0.0, 0.2286], ["Ga", 0.6667, 0.3333, 0.2286], ["Ga", 0.8333, 0.6667, 0.2286], ["Ga", 0.8333, 0.1667, 0.2286], ["N", 0.1667, 0.6667, 0.2427], ["N", 0.3333, 1.0, 0.2427], ["N", 0.1667, 0.1667, 0.2427], ["N", 0.3333, 0.5, 0.2427], ["N", 0.5, 0.8333, 0.2427], ["N", 0.5, 0.3333, 0.2427], ["N", 0.6667, 0.6667, 0.2427], ["N", 0.8333, 1.0, 0.2427], ["N", 0.6667, 0.1667, 0.2427], ["N", 0.8333, 0.5, 0.2427], ["N", 0.0, 0.8333, 0.2427], ["N", 1.0, 0.3333, 0.2427], ["H", 0.3333, 1.0, 0.2652], ["H", 0.1667, 0.1667, 0.2652], ["H", 0.3333, 0.5, 0.2652], ["H", 0.5, 0.8333, 0.2652], ["H", 0.6667, 0.6667, 0.2652], ["H", 0.6667, 0.1667, 0.2652], ["H", 0.8333, 0.5, 0.2652], ["H", 0.0, 0.8333, 0.2652], ["H", 1.0, 0.3333, 0.2652], ["O", 0.8285, 0.6365, 0.6577], ["O", 0.9213, 0.2423, 0.7546], ["O", 0.5176, 0.0538, 0.8639], ["O", 0.4286, 0.2387, 0.8575], ["O", 0.5034, 0.1857, 0.7076], ["O", 0.719, 0.3244, 0.8547], ["O", 0.0077, 0.1637, 0.9149], ["O", 0.8171, 0.1705, 0.9603], ["O", 0.946, 0.6721, 0.9017], ["Ti", 0.0593, 0.8135, 0.8798], ["In", 0.8238, 0.5022, 0.9318], ["O", 0.3293, 0.1714, 0.658], ["Ti", 0.1102, 0.3113, 0.8388], ["O", 0.3179, 0.3676, 0.8357], ["O", 0.3307, 0.3384, 0.7048], ["In", 0.9961, 0.3351, 0.9341], ["O", 0.8851, 0.9442, 0.7857], ["In", 0.7205, 0.1189, 0.8423], ["Ti", 0.1626, 0.1825, 0.6832], ["O", 0.5134, 0.0039, 0.9583], ["O", 0.1851, 0.8308, 0.6574], ["O", 0.942, 0.202, 0.8595], ["In", 0.4969, 0.5192, 0.812], ["Ti", 0.9063, 0.8541, 0.7543], ["In", 0.1567, 0.105, 0.9273], ["O", 0.9757, 0.4888, 0.9586], ["O", 0.0087, 0.5281, 0.6559], ["O", 0.0788, 0.5296, 0.7621], ["O", 0.9283, 0.4916, 0.8129], ["Ti", 0.2717, 0.65, 0.8849], ["O", 0.1784, 0.5014, 0.8528], ["In", 0.6071, 0.7508, 0.8696], ["O", 0.4902, 0.6775, 0.7065], ["O", 0.3003, 0.8256, 0.7087], ["Ti", 0.5644, 0.2309, 0.8783], ["O", 0.7992, 0.3126, 0.9151], ["O", 0.5925, 0.739, 0.82], ["O", 0.8352, 0.3439, 0.7016], ["In", 0.5048, 0.8514, 0.6868], ["O", 0.4246, 0.7659, 0.8607], ["O", 0.585, 0.8564, 0.7627], ["O", 0.7668, 0.8322, 0.9043], ["In", 0.3233, 0.0077, 0.6853], ["O", 0.2027, 0.0703, 0.7117], ["O", 0.9861, 0.9676, 0.9573], ["Ti", 0.84, 0.5233, 0.6839], ["O", 0.4312, 0.5928, 0.8985], ["O", 0.5015, 0.5037, 0.6569], ["O", 0.6452, 0.3411, 0.9609], ["In", 0.1445, 0.57, 0.8104], ["O", 0.0301, 0.2013, 0.7025], ["In", 0.9288, 0.9297, 0.8301], ["O", 0.1715, 0.3472, 0.9594], ["O", 0.2135, 0.8481, 0.9614], ["Ti", 0.688, 0.4874, 0.7568], ["O", 0.6877, 0.8302, 0.9618], ["Ti", 0.4875, 0.3117, 0.9393], ["Ti", 0.6902, 0.1914, 0.6859], ["In", 0.4334, 0.4185, 0.8781], ["O", 0.3305, 0.7939, 0.9133], ["O", 0.3235, 0.3056, 0.9149], ["O", 0.7435, 0.6815, 0.7542], ["O", 0.2001, 0.9556, 0.9077], ["Ti", 0.8844, 0.0404, 0.8881], ["O", 0.935, 0.7511, 0.8437], ["Ti", 0.1531, 0.6643, 0.6772], ["O", 0.8032, 0.1612, 0.6584], ["O", 0.33, 0.682, 0.6572], ["O", 0.5969, 0.3999, 0.9054], ["O", 0.7028, 0.4939, 0.7102], ["In", 0.5326, 0.6445, 0.7469], ["O", 0.0598, 0.3457, 0.805], ["In", 0.3414, 0.5131, 0.6807], ["O", 0.3048, 0.7679, 0.8059], ["Ti", 0.3361, 0.9349, 0.933], ["O", 0.7699, 0.1749, 0.7986], ["O", 0.3354, 0.1899, 0.786], ["O", 0.8565, 0.9395, 0.7261], ["O", 0.5024, 0.0158, 0.6609], ["O", 0.721, 0.0476, 0.9043], ["In", 0.1439, 0.7189, 0.742], ["O", 0.6762, 0.0417, 0.7092], ["In", 0.8443, 0.0141, 0.6838], ["O", 0.1811, 0.4963, 0.9127], ["In", 0.355, 0.2159, 0.7408], ["O", 0.1908, 0.7588, 0.8648], ["O", 0.3304, 0.1531, 0.9587], ["In", 0.516, 0.3568, 0.6824], ["O", 0.2741, 0.9924, 0.8327], ["Ti", 0.3277, 0.4986, 0.937], ["O", 0.678, 0.3372, 0.6586], ["O", 0.768, 0.3819, 0.7607], ["In", 0.7883, 0.5324, 0.8372], ["In", 0.7725, 0.0381, 0.7571], ["O", 0.0512, 0.8261, 0.7575], ["O", 0.0093, 0.6426, 0.7043], ["Ti", 0.6759, 0.1321, 0.9322], ["Ti", 0.8148, 0.8186, 0.9419], ["O", 0.1933, 0.3338, 0.6565], ["O", 0.5033, 0.4257, 0.7516], ["O", 0.813, 0.6592, 0.958], ["O", 0.672, 0.861, 0.6599], ["Ti", 0.291, 0.1633, 0.824], ["O", 0.5048, 0.143, 0.9171], ["O", 0.1106, 0.13, 0.828], ["O", 0.1855, 0.5406, 0.7025], ["O", 0.6141, 0.5629, 0.8549], ["O", 0.471, 0.4587, 0.9588], ["Ti", 0.8839, 0.3476, 0.7842], ["Ti", 0.4931, 0.796, 0.7987], ["O", 0.0192, 0.0333, 0.6588], ["O", 0.3967, 0.5899, 0.7824], ["O", 0.5355, 0.9595, 0.817], ["O", 0.7665, 0.9499, 0.852], ["Ti", 0.3694, 0.8991, 0.842], ["In", 0.0228, 0.3745, 0.7215], ["O", 0.0051, 0.9694, 0.8781], ["O", 0.3602, 0.6349, 0.9609], ["O", 0.6639, 0.4955, 0.7988]]}, "definitions": "The barrier for holes is the channel's valence edge less the insulator's, and that for electrons is the insulator's conduction edge less the channel's. By our own rule, the glass's valence edge passes over one filled level for every 20 anions, which in oxides usually puts it 0.2 to 0.7 eV under the highest, and with nitrogen can put it further. Its conduction edge passes over up to as many empty levels that are spread over fewer than ten atoms.", "run_times": ["r²SCAN and HSE06 on the channel's crystal (4 atoms): 11 s on 16 vCPUs (Intel Xeon).", "melt, quench and vibrations of the glass with PET-MAD, 6 runs (110 atoms): 2,303 to 4,123 s each on 4 vCPUs (AMD EPYC).", "r²SCAN relaxation of the glass in the DFT code, 6 runs (110 atoms): 194 to 642 s each on 16 vCPUs (AMD EPYC).", "levels of the glass in the DFT code, once with HSE06 and twice with dielectric-dependent PBE0, 6 runs (110 atoms): 297 to 494 s each on 16 vCPUs (AMD EPYC).", "melt and quench of the insulator on the channel with PET-MAD, 10 runs (287 atoms): 981 to 1,920 s each on 16 vCPUs (AMD EPYC, Intel Xeon).", "r²SCAN relaxation of the stack in the DFT code, 10 runs (377 atoms): 489 to 1,010 s each on 16 vCPUs (Intel Xeon)."]}